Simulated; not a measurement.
{"formula": "ScTaPd2Sn2", "space_group": "Pmn2_1", "property": "band gap under pressure", "method": {"name": "r²SCAN, from cells of slightly less and more volume with the shape and atoms relaxed, at 0 K", "program": "dft", "known_error": "In our tests of r²SCAN on nine mostly stiff crystals without moments, the gap's dE/d ln V was on average 1.0 eV from the measured one and its dE/dP 7 meV per GPa, though a soft crystal's error per GPa can be many times that."}, "notes": ["The slopes leave out spin–orbit coupling, which can change them.", "The remaining notes are on the crystal's structure and ground state.", "In an intermetallic compound, boride, carbide or silicide of a transition metal, the gap in r²SCAN can be too wide as well as too narrow."], "caution": "Some of these results are doubtful; see the notes after them.", "structure": {"cell": {"a": 4.423, "b": 8.884, "c": 6.28}, "sites": [["Sc", "2a", 0, 0.1214, 0], ["Ta", "2a", 0, 0.6263, 0.007], ["Pd", "2a", 0, 0.3852, 0.2633], ["Pd", "2a", 0, 0.8645, 0.2451], ["Sn", "2a", 0, 0.1256, 0.4949], ["Sn", "2a", 0, 0.6267, 0.5126]], "relaxed_in": "r²SCAN", "starting_structure": "a calculated one from the Open Quantum Materials Database"}, "values": {"gap_slope_with_pressure_meV_per_GPa": -1.6, "gap_slope_with_log_volume_eV": 0.2, "least_direct_gap_slope_with_log_volume_eV": -0.1, "hydrostatic_bulk_modulus_GPa": 129}, "ground_state": {"method": "r²SCAN", "program": "dft", "energy_above_hull_meV_per_atom": 9, "band_gap_eV": 0.45, "band_gap_with_spin_orbit_eV": 0.41, "magnetic_order": "none"}, "notes_on_the_results": {"notes": ["With 2% less and more volume (steps of 0.02 in ln V), and the shape and atoms relaxed, the pressure changes by +2.71 and −2.47 GPa, which is a bulk modulus of 129 GPa. Each 1% of volume changes a by 0.32%, b by 0.34% and c by 0.34%.", "The r²SCAN gap changes by −4 meV when squeezed and by +5 meV when stretched, so dE/d ln V is 0.20 eV and dE/dP is −1.6 meV per GPa.", "The least direct gap changes by +2 meV when squeezed and by −2 meV when stretched, so its dE/d ln V is −0.10 eV and its dE/dP is 0.8 meV per GPa.", "A slope of under 1 eV in the volume is within the method's error, so even its sign is unsure."]}, "run_times": {"this_property": ["r²SCAN relaxation in a fixed cell, 6 runs (12 atoms, 144 k-points): from 13 s (1 step) to 28 s (4 steps) on 16 vCPUs, summing to 2.1 min.", "r²SCAN single point with band energies, 3 runs (12 atoms, 96 k-points, bands at 37 k-points): 18 to 29 s each on 4 vCPUs (AMD EPYC), summing to 65 s.", "Together these used 38 vCPU-minutes."]}}